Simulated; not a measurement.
{"formula": "YB4", "space_group": "P4/mbm", "property": "barrier to an atom's migration", "of": {"atom": "B", "mechanism": "vacancy", "path": "the easiest that leads in all three directions"}, "method": {"name": "r²SCAN in a supercell, on paths from nudged elastic bands in the learned potential PET-MAD", "program": "The DFT code, with UPET 0.3.1 and ASE 3.30 for the paths"}, "notes": ["The barrier is the least energy, above the lowest form of one isolated vacancy, at which the hops that were found join into one network in three directions. The energy to make the vacancy, its binding to other defects, and zero-point motion are left out.", "The supercell has 80 atoms and repeats every 10.0 Å, with the crystal's lattice held. The vacancy is neutral, since the crystal is a metal.", "The potential's own values and the size corrections come from structures that the learned potential PET-MAD relaxed and DFT didn't. The potential was trained on r²SCAN.", "Each energy has its own size correction, for the strain between the defect and its periodic copies, which the potential finds in a cell of 320 atoms.", "An element's sites are numbered in the order in which the structure lists them.", "Fixed settings of the search for hops, unless a run says otherwise: BFGS relaxes the defect's forms to 0.015 eV/Å or for 150 steps, whichever comes first. A band starts with 5 to 9 images between its ends, and has springs of 1 eV/Å² and the improved tangent. FIRE moves it to 0.3 eV/Å or for 25 steps, and then, with its top image climbing and looser limits for the others, to 0.04 eV/Å or for 80 steps. A band that passes a resting place is split there. A top image that hasn't settled is then moved on its own, by BFGS. A hop is given up if its ends relax to other places, if over 0.12 eV/Å is left on its top image, or if an atom jumps over 2.2 Å between images. In a larger cell BFGS relaxes each form and saddle to 0.01 eV/Å or for 110 steps, with a saddle kept from moving along its band. Any band still running 120 minutes into the search is stopped, and so is any relaxation at 180 minutes.", "Fixed settings of DFT's correction of a hop: it takes up to 10 quasi-Newton steps, which start from the potential's force constants and move no atom over 0.2 Å. They end once the next is predicted to change the energy by under 0.02 eV, or 0.06 after the last that is allowed, and that change is added. A saddle whose first forces reach 0.15 eV/Å (rms) is also tested by a step off it, if any step is left."], "caution": "Some of these results are doubtful; see the notes after them.", "structure": {"cell": {"a": 7.103, "c": 4.018}, "sites": [["Y", "4g", 0.1819, 0.6819, 0], ["B", "4e", 0, 0, 0.2032], ["B", "4h", 0.4127, 0.9127, 0.5], ["B", "8j", 0.0385, 0.1757, 0.5]], "relaxed_in": "r²SCAN", "starting_structure": "a calculated one from the Materials Project"}, "values": {"barrier_in_all_three_directions_eV": 1.69, "hops_calculated_in_DFT": [{"between": "B3 and B2", "length_Å": 1.72, "direction": "in the ab plane", "saddle_above_the_lowest_form_eV": 1.69}], "energy_above_the_lowest_form_eV": {"B3": 0.0, "B1": 0.18}, "neighbours_of_the_moving_atom": {"at_the_limiting_saddle": "1 B at 1.82 Å", "nearest_other_atom_there": "B at 2.23 Å", "nearest_B_there_had_they_not_moved": "2.02 Å", "nearest_B_when_it_is_on_its_lattice_site": "3 at 1.72 to 1.75 Å"}, "size_correction_in_the_barrier_eV": -0.03, "by_the_learned_potential_alone": {"barrier_in_all_three_directions_eV": 1.98, "energies_along_the_limiting_hop_without_size_correction_eV": [0.0, 0.47, 1.5, 2.01, 1.84, 1.6, 1.45], "limiting_hop_bows_by_Å": 0.3}}, "ground_state": {"method": "r²SCAN", "program": "dft", "energy_above_hull_meV_per_atom": 0, "magnetic_order": "none"}, "notes_on_the_results": {"notes": ["As the potential relaxes it, without DFT, the vacancy is lowest at B3. It is 0.04 eV higher at B1 and 1.40 eV higher at B2.", "The path also needs 2 other kinds of hop, with lower saddles, which this calculation left to the potential.", "On the potential's vacancy and saddle, r²SCAN found forces of 0.16 eV/Å (rms). Relaxing them in r²SCAN moved atoms by up to 0.09 Å. That took 1 step for the vacancy and 1 step for the saddle.", "The easiest path, which crosses the crystal along c, takes 0.76 eV without a size correction, by a calculation that rests partly on structures which only the potential relaxed.", "In the supercell the potential has 1.30 eV for the saddle that limits its own easiest path, and on the same structures, with no atom moved, a second potential, PET-OMat, has 0.63 eV.", "The search follows a limited number of forms and hops, and can miss a lower path. Of 6 candidate hops, 5 were followed to a saddle, and 1 of those proved to be several hops in a row."]}, "run_times": {"this_property": ["The learned potential PET-MAD, relaxations and nudged elastic bands for a vacancy's hops (79 atoms, at least 5 paths, minima and saddles relaxed again with 319 atoms): 9.2 min on 16 vCPUs (Intel Xeon).", "The learned potential PET-MAD, finite-difference Hessian to precondition DFT's steps, 3 runs (79 atoms): 91 s to 1.9 min each on 4 vCPUs (AMD EPYC), summing to 5.0 min.", "r²SCAN single point, 7 runs (79 atoms, 75 k-points): 31 to 71 s each on 16 vCPUs (AMD EPYC), summing to 5.7 min.", "Together these used 4.3 vCPU-hours."]}}